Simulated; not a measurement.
{"material": "amorphous Nb₀.₉La₀.₁O₂.₄ on GaN", "family": "amorphous insulators on GaN and silicon carbide", "design": {"channel": "GaN", "host": "Nb", "guest": "La", "share": 0.1, "nitrogen": 0}, "what": "one periodic stack of amorphous Nb₀.₉La₀.₁O₂.₄ and GaN(0001), with two interfaces", "formula": "Ga120La3Nb27H18N120O81", "method": "Quenched from the melt with the learned potential PET-MAD, and partly relaxed in r²SCAN with the channel's inner planes held. The barriers use this stack's line-up, HSE06 edges for the channel, and dielectric-dependent PBE0 edges for the vibrating glass. The channel is two mirrored halves, whose backs are capped with hydrogen and face each other across a gap.", "check_against_measurements": {"summary": "Barriers for holes were compared with 18 photoemission values from three groups, mostly of simple oxides on GaN. A change of insulator within one group's values was 0.63 eV off, against 1.03 eV for predicting no change, but among the metal oxides alone it was hardly better than predicting no change. Barriers for electrons failed the same check (1.6 eV off, no better than no change), and oxynitrides, the interface's own dipole and the other properties are unchecked.", "properties": {"barrier for holes": {"bar": "missed, with an error in a change of 0.63 eV, where 0.5 was allowed and predicting no change gives 1.03", "least_change_taken_as_resolved": "0.65 eV"}}, "failed": {"barrier for electrons": "an error in a change of 1.63 eV, against a bar of 0.50 and 1.60 for predicting no change"}}, "known_limit": "Against 12 measured cases on GaN and SiC, ten of this method's conduction edges were within about 0.8 eV, as often high as low. MgO's was about 3 eV too low, and that of an oxide of Al and Ti 1.5 eV too high. So a change in the barrier for electrons between insulators was no better than predicting none.", "caveats": ["By our own rule, a cell is partly crystallised if its cations' strongest Bragg peak is over half a perfect crystal's. Glassy ones have 0.15 to 0.4 of it, and some lie between.", "The hybrid's gaps of these glasses can miss those of real films by about 2 eV either way. Silica's is 9.9 eV against a measured 8.9 (Afanas'ev and Stesmans, 2000), and MgO's barriers on GaN are 2.3 eV for holes and 0.1 for electrons, against a measured 1.2 and 2.8 (Supardan and colleagues, 2019)."], "quench_ps": 13.8, "partly_crystallised": false, "strongest_bragg_peak_of_the_cations": 0.243, "barriers_ev": {"electrons": 0.711, "holes": 1.419}, "r2scan_gap_at_one_k_point_ev": 2.285, "largest_force_left_ev_angstrom": 0.066, "structure_from_learned_potential": {"lattice_angstrom": [[9.567, 5.524, 0.0], [-9.567, 5.524, 0.0], [0.0, 0.0, 50.365]], "sites_fractional": [["Ga", 0.9994, 0.4992, 0.5558], ["Ga", 0.1643, 0.8313, 0.5584], ["Ga", 0.9996, 0.9992, 0.5568], ["Ga", 0.169, 0.3317, 0.5572], ["Ga", 0.3336, 0.6679, 0.5566], ["Ga", 0.338, 0.1687, 0.5586], ["Ga", 0.4995, 0.4998, 0.5558], ["Ga", 0.6634, 0.8338, 0.5574], ["Ga", 0.5053, 0.0064, 0.5577], ["Ga", 0.6692, 0.3399, 0.5549], ["Ga", 0.831, 0.6692, 0.5565], ["Ga", 0.8388, 0.1696, 0.5586], ["N", 0.166, 0.6676, 0.5448], ["N", 0.3329, 0.9987, 0.546], ["N", 0.1694, 0.1644, 0.5448], ["N", 0.3314, 0.4997, 0.544], ["N", 0.5002, 0.8385, 0.5445], ["N", 0.4989, 0.3335, 0.5432], ["N", 0.6634, 0.6678, 0.5438], ["N", 0.8318, 0.0003, 0.5448], ["N", 0.6737, 0.1717, 0.5446], ["N", 0.8363, 0.506, 0.5436], ["N", 0.0013, 0.8341, 0.5445], ["N", 0.0036, 0.3335, 0.5443], ["Ga", 0.1668, 0.6672, 0.5058], ["Ga", 0.3331, 0.9999, 0.5064], ["Ga", 0.1675, 0.1663, 0.5059], ["Ga", 0.3327, 0.4997, 0.5055], ["Ga", 0.5004, 0.8344, 0.5058], ["Ga", 0.4991, 0.333, 0.5051], ["Ga", 0.6661, 0.6669, 0.5054], ["Ga", 0.8329, 0.0002, 0.506], ["Ga", 0.6681, 0.1669, 0.5058], ["Ga", 0.8338, 0.5012, 0.5051], ["Ga", 0.0006, 0.8336, 0.5057], ["Ga", 0.0004, 0.3327, 0.5057], ["N", 0.0, 0.5, 0.4928], ["N", 0.1667, 0.8333, 0.4928], ["N", 0.0, 0.0, 0.4928], ["N", 0.1667, 0.3333, 0.4928], ["N", 0.3333, 0.6667, 0.4928], ["N", 0.3333, 0.1667, 0.4928], ["N", 0.5, 0.5, 0.4928], ["N", 0.6667, 0.8333, 0.4928], ["N", 0.5, 0.0, 0.4928], ["N", 0.6667, 0.3333, 0.4928], ["N", 0.8333, 0.6667, 0.4928], ["N", 0.8333, 0.1667, 0.4928], ["Ga", 0.0, 0.5, 0.454], ["Ga", 0.1667, 0.8333, 0.454], ["Ga", 0.0, 0.0, 0.454], ["Ga", 0.1667, 0.3333, 0.454], ["Ga", 0.3333, 0.6667, 0.454], ["Ga", 0.3333, 0.1667, 0.454], ["Ga", 0.5, 0.5, 0.454], ["Ga", 0.6667, 0.8333, 0.454], ["Ga", 0.5, 0.0, 0.454], ["Ga", 0.6667, 0.3333, 0.454], ["Ga", 0.8333, 0.6667, 0.454], ["Ga", 0.8333, 0.1667, 0.454], ["N", 0.1667, 0.6667, 0.4412], ["N", 0.3333, 1.0, 0.4412], ["N", 0.1667, 0.1667, 0.4412], ["N", 0.3333, 0.5, 0.4412], ["N", 0.5, 0.8333, 0.4412], ["N", 0.5, 0.3333, 0.4412], ["N", 0.6667, 0.6667, 0.4412], ["N", 0.8333, 1.0, 0.4412], ["N", 0.6667, 0.1667, 0.4412], ["N", 0.8333, 0.5, 0.4412], ["N", 0.0, 0.8333, 0.4412], ["N", 1.0, 0.3333, 0.4412], ["Ga", 0.1667, 0.6667, 0.4024], ["Ga", 0.3333, 1.0, 0.4024], ["Ga", 0.1667, 0.1667, 0.4024], ["Ga", 0.3333, 0.5, 0.4024], ["Ga", 0.5, 0.8333, 0.4024], ["Ga", 0.5, 0.3333, 0.4024], ["Ga", 0.6667, 0.6667, 0.4024], ["Ga", 0.8333, 1.0, 0.4024], ["Ga", 0.6667, 0.1667, 0.4024], ["Ga", 0.8333, 0.5, 0.4024], ["Ga", 0.0, 0.8333, 0.4024], ["Ga", 1.0, 0.3333, 0.4024], ["N", 0.0, 0.5, 0.3897], ["N", 0.1667, 0.8333, 0.3897], ["N", 0.0, 0.0, 0.3897], ["N", 0.1667, 0.3333, 0.3897], ["N", 0.3333, 0.6667, 0.3897], ["N", 0.3333, 0.1667, 0.3897], ["N", 0.5, 0.5, 0.3897], ["N", 0.6667, 0.8333, 0.3897], ["N", 0.5, 0.0, 0.3897], ["N", 0.6667, 0.3333, 0.3897], ["N", 0.8333, 0.6667, 0.3897], ["N", 0.8333, 0.1667, 0.3897], ["Ga", 0.0, 0.5, 0.3508], ["Ga", 0.1667, 0.8333, 0.3508], ["Ga", 0.0, 0.0, 0.3508], ["Ga", 0.1667, 0.3333, 0.3508], ["Ga", 0.3333, 0.6667, 0.3508], ["Ga", 0.3333, 0.1667, 0.3508], ["Ga", 0.5, 0.5, 0.3508], ["Ga", 0.6667, 0.8333, 0.3508], ["Ga", 0.5, 0.0, 0.3508], ["Ga", 0.6667, 0.3333, 0.3508], ["Ga", 0.8333, 0.6667, 0.3508], ["Ga", 0.8333, 0.1667, 0.3508], ["N", 0.1667, 0.6667, 0.3381], ["N", 0.3333, 1.0, 0.3381], ["N", 0.1667, 0.1667, 0.3381], ["N", 0.3333, 0.5, 0.3381], ["N", 0.5, 0.8333, 0.3381], ["N", 0.5, 0.3333, 0.3381], ["N", 0.6667, 0.6667, 0.3381], ["N", 0.8333, 1.0, 0.3381], ["N", 0.6667, 0.1667, 0.3381], ["N", 0.8333, 0.5, 0.3381], ["N", 0.0, 0.8333, 0.3381], ["N", 1.0, 0.3333, 0.3381], ["H", 0.3333, 1.0, 0.3179], ["H", 0.1667, 0.1667, 0.3179], ["H", 0.3333, 0.5, 0.3179], ["H", 0.5, 0.8333, 0.3179], ["H", 0.6667, 0.6667, 0.3179], ["H", 0.6667, 0.1667, 0.3179], ["H", 0.8333, 0.5, 0.3179], ["H", 0.0, 0.8333, 0.3179], ["H", 1.0, 0.3333, 0.3179], ["Ga", 0.006, 0.5039, 1.0], ["Ga", 0.1665, 0.835, 0.0007], ["Ga", 0.9993, 0.9997, 0.0007], ["Ga", 0.1648, 0.3329, 0.0012], ["Ga", 0.3367, 0.669, 0.9994], ["Ga", 0.3316, 0.168, 0.0011], ["Ga", 0.4967, 0.4961, 0.0018], ["Ga", 0.6644, 0.8314, 0.9991], ["Ga", 0.4994, 0.008, 0.9958], ["Ga", 0.6736, 0.3404, 0.9996], ["Ga", 0.8323, 0.67, 0.003], ["Ga", 0.8331, 0.1674, 0.0016], ["N", 0.1723, 0.6717, 0.0127], ["N", 0.3341, 0.0018, 0.0119], ["N", 0.1643, 0.1664, 0.0137], ["N", 0.3312, 0.5003, 0.0132], ["N", 0.501, 0.8411, 0.0108], ["N", 0.5033, 0.3325, 0.0129], ["N", 0.6617, 0.665, 0.0135], ["N", 0.8301, 0.9966, 0.0126], ["N", 0.6656, 0.169, 0.0114], ["N", 0.8399, 0.5056, 0.0131], ["N", 0.002, 0.8368, 0.014], ["N", 0.999, 0.335, 0.0135], ["Ga", 0.1677, 0.6673, 0.0514], ["Ga", 0.3342, 0.0001, 0.051], ["Ga", 0.1662, 0.1665, 0.052], ["Ga", 0.3328, 0.5003, 0.0518], ["Ga", 0.5001, 0.8352, 0.0504], ["Ga", 0.5009, 0.3332, 0.0517], ["Ga", 0.6657, 0.6668, 0.052], ["Ga", 0.8328, 0.9989, 0.0515], ["Ga", 0.6655, 0.1663, 0.0508], ["Ga", 0.8346, 0.5003, 0.0518], ["Ga", 0.0011, 0.8345, 0.0522], ["Ga", 0.0001, 0.3339, 0.0519], ["N", 0.0, 0.5, 0.0643], ["N", 0.1667, 0.8333, 0.0643], ["N", 0.0, 0.0, 0.0643], ["N", 0.1667, 0.3333, 0.0643], ["N", 0.3333, 0.6667, 0.0643], ["N", 0.3333, 0.1667, 0.0643], ["N", 0.5, 0.5, 0.0643], ["N", 0.6667, 0.8333, 0.0643], ["N", 0.5, 0.0, 0.0643], ["N", 0.6667, 0.3333, 0.0643], ["N", 0.8333, 0.6667, 0.0643], ["N", 0.8333, 0.1667, 0.0643], ["Ga", 0.0, 0.5, 0.1031], ["Ga", 0.1667, 0.8333, 0.1031], ["Ga", 0.0, 0.0, 0.1031], ["Ga", 0.1667, 0.3333, 0.1031], ["Ga", 0.3333, 0.6667, 0.1031], ["Ga", 0.3333, 0.1667, 0.1031], ["Ga", 0.5, 0.5, 0.1031], ["Ga", 0.6667, 0.8333, 0.1031], ["Ga", 0.5, 0.0, 0.1031], ["Ga", 0.6667, 0.3333, 0.1031], ["Ga", 0.8333, 0.6667, 0.1031], ["Ga", 0.8333, 0.1667, 0.1031], ["N", 0.1667, 0.6667, 0.1158], ["N", 0.3333, 1.0, 0.1158], ["N", 0.1667, 0.1667, 0.1158], ["N", 0.3333, 0.5, 0.1158], ["N", 0.5, 0.8333, 0.1158], ["N", 0.5, 0.3333, 0.1158], ["N", 0.6667, 0.6667, 0.1158], ["N", 0.8333, 1.0, 0.1158], ["N", 0.6667, 0.1667, 0.1158], ["N", 0.8333, 0.5, 0.1158], ["N", 0.0, 0.8333, 0.1158], ["N", 1.0, 0.3333, 0.1158], ["Ga", 0.1667, 0.6667, 0.1547], ["Ga", 0.3333, 1.0, 0.1547], ["Ga", 0.1667, 0.1667, 0.1547], ["Ga", 0.3333, 0.5, 0.1547], ["Ga", 0.5, 0.8333, 0.1547], ["Ga", 0.5, 0.3333, 0.1547], ["Ga", 0.6667, 0.6667, 0.1547], ["Ga", 0.8333, 1.0, 0.1547], ["Ga", 0.6667, 0.1667, 0.1547], ["Ga", 0.8333, 0.5, 0.1547], ["Ga", 0.0, 0.8333, 0.1547], ["Ga", 1.0, 0.3333, 0.1547], ["N", 0.0, 0.5, 0.1674], ["N", 0.1667, 0.8333, 0.1674], ["N", 0.0, 0.0, 0.1674], ["N", 0.1667, 0.3333, 0.1674], ["N", 0.3333, 0.6667, 0.1674], ["N", 0.3333, 0.1667, 0.1674], ["N", 0.5, 0.5, 0.1674], ["N", 0.6667, 0.8333, 0.1674], ["N", 0.5, 0.0, 0.1674], ["N", 0.6667, 0.3333, 0.1674], ["N", 0.8333, 0.6667, 0.1674], ["N", 0.8333, 0.1667, 0.1674], ["Ga", 0.0, 0.5, 0.2063], ["Ga", 0.1667, 0.8333, 0.2063], ["Ga", 0.0, 0.0, 0.2063], ["Ga", 0.1667, 0.3333, 0.2063], ["Ga", 0.3333, 0.6667, 0.2063], ["Ga", 0.3333, 0.1667, 0.2063], ["Ga", 0.5, 0.5, 0.2063], ["Ga", 0.6667, 0.8333, 0.2063], ["Ga", 0.5, 0.0, 0.2063], ["Ga", 0.6667, 0.3333, 0.2063], ["Ga", 0.8333, 0.6667, 0.2063], ["Ga", 0.8333, 0.1667, 0.2063], ["N", 0.1667, 0.6667, 0.219], ["N", 0.3333, 1.0, 0.219], ["N", 0.1667, 0.1667, 0.219], ["N", 0.3333, 0.5, 0.219], ["N", 0.5, 0.8333, 0.219], ["N", 0.5, 0.3333, 0.219], ["N", 0.6667, 0.6667, 0.219], ["N", 0.8333, 1.0, 0.219], ["N", 0.6667, 0.1667, 0.219], ["N", 0.8333, 0.5, 0.219], ["N", 0.0, 0.8333, 0.219], ["N", 1.0, 0.3333, 0.219], ["H", 0.3333, 1.0, 0.2392], ["H", 0.1667, 0.1667, 0.2392], ["H", 0.3333, 0.5, 0.2392], ["H", 0.5, 0.8333, 0.2392], ["H", 0.6667, 0.6667, 0.2392], ["H", 0.6667, 0.1667, 0.2392], ["H", 0.8333, 0.5, 0.2392], ["H", 0.0, 0.8333, 0.2392], ["H", 1.0, 0.3333, 0.2392], ["O", 0.2179, 0.6473, 0.913], ["O", 0.6738, 0.248, 0.787], ["O", 0.1398, 0.8359, 0.964], ["O", 0.7241, 0.5019, 0.8897], ["Nb", 0.7262, 0.3476, 0.8687], ["O", 0.5169, 0.2877, 0.9298], ["Nb", 0.0998, 0.0932, 0.8337], ["Nb", 0.4064, 0.1183, 0.7269], ["O", 0.1385, 0.8115, 0.5957], ["O", 0.6611, 0.3598, 0.5907], ["O", 0.7504, 0.6145, 0.8139], ["Nb", 0.9283, 0.3983, 0.6251], ["O", 0.3484, 0.5059, 0.6357], ["O", 0.3217, 0.1434, 0.6937], ["O", 0.4067, 0.3755, 0.895], ["O", 0.5235, 0.2819, 0.7458], ["Nb", 0.4899, 0.7961, 0.8047], ["O", 0.0739, 0.1702, 0.8743], ["O", 0.5306, 0.6123, 0.8543], ["Nb", 0.0845, 0.7702, 0.6307], ["O", 0.9359, 0.0803, 0.8249], ["Nb", 0.3596, 0.3123, 0.938], ["O", 0.488, 0.9295, 0.9099], ["O", 0.9988, 0.899, 0.9127], ["O", 0.3456, 0.9195, 0.8613], ["O", 0.8243, 0.2213, 0.8669], ["Nb", 0.5172, 0.6437, 0.9414], ["O", 0.6344, 0.7928, 0.9627], ["O", 0.8691, 0.9948, 0.6372], ["O", 0.455, 0.3115, 0.6395], ["Nb", 0.7376, 0.4492, 0.9296], ["O", 0.4877, 0.0437, 0.9594], ["O", 0.2961, 0.6193, 0.831], ["O", 0.2878, 0.1426, 0.8607], ["Nb", 0.5704, 0.5271, 0.8222], ["O", 0.4037, 0.0753, 0.8122], ["O", 0.5072, 0.6309, 0.8011], ["O", 0.14, 0.0121, 0.8059], ["O", 0.7245, 0.3908, 0.9645], ["La", 0.9364, 0.5732, 0.8054], ["O", 0.5349, 0.0624, 0.5936], ["O", 0.1496, 0.3169, 0.9645], ["O", 0.3277, 0.4755, 0.9292], ["O", 0.5304, 0.6861, 0.904], ["O", 0.6492, 0.8266, 0.5944], ["Nb", 0.4281, 0.0988, 0.8525], ["Nb", 0.9833, 0.7948, 0.9446], ["O", 0.6414, 0.7001, 0.6368], ["Nb", 0.5624, 0.5267, 0.8854], ["O", 0.2148, 0.3021, 0.8272], ["Nb", 0.9969, 0.1445, 0.6178], ["Nb", 0.3174, 0.1226, 0.6565], ["O", 0.0695, 0.7582, 0.7727], ["O", 0.026, 0.5831, 0.6417], ["O", 0.8554, 0.1619, 0.9655], ["O", 0.3471, 0.6784, 0.5923], ["Nb", 0.1584, 0.4355, 0.8329], ["O", 0.9199, 0.6178, 0.9295], ["Nb", 0.1403, 0.043, 0.8921], ["La", 0.753, 0.1222, 0.8172], ["O", 0.1747, 0.1839, 0.9216], ["Nb", 0.4679, 0.6991, 0.6205], ["O", 0.5756, 0.4109, 0.8524], ["Nb", 0.9717, 0.2489, 0.8882], ["Nb", 0.463, 0.0652, 0.9225], ["O", 0.6396, 0.9352, 0.788], ["Nb", 0.7931, 0.8096, 0.6166], ["O", 0.8368, 0.7201, 0.9679], ["O", 0.3757, 0.1931, 0.5951], ["O", 0.28, 0.0139, 0.9112], ["O", 0.9761, 0.9947, 0.5933], ["O", 0.1092, 0.4259, 0.8686], ["O", 0.1997, 0.9215, 0.6527], ["O", 0.3159, 0.1881, 0.9654], ["O", 0.5487, 0.8874, 0.837], ["O", 0.978, 0.4736, 0.5918], ["O", 0.6347, 0.5665, 0.9261], ["Nb", 0.2081, 0.8775, 0.7942], ["O", 0.0588, 0.5254, 0.9648], ["O", 0.4628, 0.0977, 0.6465], ["O", 0.504, 0.0454, 0.7181], ["O", 0.4876, 0.362, 0.7991], ["O", 0.7802, 0.3353, 0.9089], ["O", 0.4757, 0.4762, 0.9651], ["O", 0.8884, 0.0943, 0.9133], ["O", 0.1745, 0.2979, 0.594], ["Nb", 0.4985, 0.2147, 0.7835], ["O", 0.8658, 0.4725, 0.8486], ["O", 0.016, 0.306, 0.639], ["O", 0.8121, 0.695, 0.5917], ["O", 0.3445, 0.8148, 0.7893], ["O", 0.3335, 0.045, 0.7621], ["O", 0.931, 0.7808, 0.6379], ["O", 0.9961, 0.0041, 0.963], ["O", 0.4711, 0.4865, 0.5921], ["O", 0.5336, 0.1707, 0.8861], ["O", 0.1266, 0.7639, 0.8226], ["La", 0.3904, 0.7441, 0.875], ["O", 0.041, 0.3484, 0.9216], ["O", 0.0067, 0.3955, 0.8116], ["Nb", 0.3444, 0.3611, 0.6166], ["Nb", 0.9914, 0.1582, 0.9455], ["O", 0.1876, 0.1734, 0.6375], ["O", 0.3541, 0.652, 0.9625], ["O", 0.8804, 0.186, 0.5953], ["O", 0.4431, 0.807, 0.6412], ["Nb", 0.1816, 0.5255, 0.9392], ["Nb", 0.5516, 0.2099, 0.613], ["O", 0.7409, 0.2972, 0.6333], ["O", 0.6266, 0.2124, 0.8401], ["O", 0.0453, 0.9454, 0.8608]]}, "structure_after_r2scan": {"lattice_angstrom": [[9.567, 5.524, 0.0], [-9.567, 5.524, 0.0], [0.0, 0.0, 50.365]], "sites_fractional": [["Ga", 0.9987, 0.4972, 0.5556], ["Ga", 0.1626, 0.828, 0.5584], ["Ga", 0.9982, 0.9971, 0.5567], ["Ga", 0.1682, 0.3292, 0.5573], ["Ga", 0.3329, 0.6653, 0.5567], ["Ga", 0.337, 0.1662, 0.558], ["Ga", 0.4988, 0.4975, 0.5556], ["Ga", 0.6625, 0.8315, 0.5576], ["Ga", 0.5037, 0.0041, 0.5575], ["Ga", 0.6686, 0.3374, 0.5552], ["Ga", 0.8303, 0.6671, 0.5559], ["Ga", 0.8396, 0.1689, 0.5595], ["N", 0.1658, 0.6654, 0.5446], ["N", 0.3315, 0.996, 0.5458], ["N", 0.1682, 0.1624, 0.5447], ["N", 0.3308, 0.4973, 0.544], ["N", 0.4994, 0.8361, 0.5447], ["N", 0.499, 0.3317, 0.5431], ["N", 0.6623, 0.6663, 0.5436], ["N", 0.8307, 0.9992, 0.5451], ["N", 0.6737, 0.1698, 0.5449], ["N", 0.8348, 0.5035, 0.5435], ["N", 0.0007, 0.8326, 0.5443], ["N", 0.0033, 0.3312, 0.5444], ["Ga", 0.1668, 0.667, 0.5058], ["Ga", 0.3328, 0.9994, 0.5063], ["Ga", 0.1673, 0.1662, 0.5059], ["Ga", 0.3325, 0.4993, 0.5055], ["Ga", 0.5003, 0.834, 0.5059], ["Ga", 0.4994, 0.3329, 0.5051], ["Ga", 0.6659, 0.6669, 0.5053], ["Ga", 0.8326, 0.0003, 0.5062], ["Ga", 0.6684, 0.1669, 0.506], ["Ga", 0.8335, 0.5008, 0.5051], ["Ga", 0.0006, 0.8335, 0.5057], ["Ga", 0.0003, 0.3323, 0.5057], ["N", 0.0, 0.5, 0.4928], ["N", 0.1667, 0.8333, 0.4928], ["N", 0.0, 0.0, 0.4928], ["N", 0.1667, 0.3333, 0.4928], ["N", 0.3333, 0.6667, 0.4928], ["N", 0.3333, 0.1667, 0.4928], ["N", 0.5, 0.5, 0.4928], ["N", 0.6667, 0.8333, 0.4928], ["N", 0.5, 0.0, 0.4928], ["N", 0.6667, 0.3333, 0.4928], ["N", 0.8333, 0.6667, 0.4928], ["N", 0.8333, 0.1667, 0.4928], ["Ga", 0.0, 0.5, 0.454], ["Ga", 0.1667, 0.8333, 0.454], ["Ga", 0.0, 0.0, 0.454], ["Ga", 0.1667, 0.3333, 0.454], ["Ga", 0.3333, 0.6667, 0.454], ["Ga", 0.3333, 0.1667, 0.454], ["Ga", 0.5, 0.5, 0.454], ["Ga", 0.6667, 0.8333, 0.454], ["Ga", 0.5, 0.0, 0.454], ["Ga", 0.6667, 0.3333, 0.454], ["Ga", 0.8333, 0.6667, 0.454], ["Ga", 0.8333, 0.1667, 0.454], ["N", 0.1667, 0.6667, 0.4412], ["N", 0.3333, 1.0, 0.4412], ["N", 0.1667, 0.1667, 0.4412], ["N", 0.3333, 0.5, 0.4412], ["N", 0.5, 0.8333, 0.4412], ["N", 0.5, 0.3333, 0.4412], ["N", 0.6667, 0.6667, 0.4412], ["N", 0.8333, 1.0, 0.4412], ["N", 0.6667, 0.1667, 0.4412], ["N", 0.8333, 0.5, 0.4412], ["N", 0.0, 0.8333, 0.4412], ["N", 1.0, 0.3333, 0.4412], ["Ga", 0.1667, 0.6667, 0.4024], ["Ga", 0.3333, 1.0, 0.4024], ["Ga", 0.1667, 0.1667, 0.4024], ["Ga", 0.3333, 0.5, 0.4024], ["Ga", 0.5, 0.8333, 0.4024], ["Ga", 0.5, 0.3333, 0.4024], ["Ga", 0.6667, 0.6667, 0.4024], ["Ga", 0.8333, 1.0, 0.4024], ["Ga", 0.6667, 0.1667, 0.4024], ["Ga", 0.8333, 0.5, 0.4024], ["Ga", 0.0, 0.8333, 0.4024], ["Ga", 1.0, 0.3333, 0.4024], ["N", 0.0, 0.5, 0.3897], ["N", 0.1667, 0.8333, 0.3897], ["N", 0.0, 0.0, 0.3897], ["N", 0.1667, 0.3333, 0.3897], ["N", 0.3333, 0.6667, 0.3897], ["N", 0.3333, 0.1667, 0.3897], ["N", 0.5, 0.5, 0.3897], ["N", 0.6667, 0.8333, 0.3897], ["N", 0.5, 0.0, 0.3897], ["N", 0.6667, 0.3333, 0.3897], ["N", 0.8333, 0.6667, 0.3897], ["N", 0.8333, 0.1667, 0.3897], ["Ga", 0.0, 0.5, 0.3508], ["Ga", 0.1667, 0.8333, 0.3508], ["Ga", 0.0, 0.0, 0.3508], ["Ga", 0.1667, 0.3333, 0.3508], ["Ga", 0.3333, 0.6667, 0.3508], ["Ga", 0.3333, 0.1667, 0.3508], ["Ga", 0.5, 0.5, 0.3508], ["Ga", 0.6667, 0.8333, 0.3508], ["Ga", 0.5, 0.0, 0.3508], ["Ga", 0.6667, 0.3333, 0.3508], ["Ga", 0.8333, 0.6667, 0.3508], ["Ga", 0.8333, 0.1667, 0.3508], ["N", 0.1667, 0.6667, 0.3381], ["N", 0.3333, 1.0, 0.3381], ["N", 0.1667, 0.1667, 0.3381], ["N", 0.3333, 0.5, 0.3381], ["N", 0.5, 0.8333, 0.3381], ["N", 0.5, 0.3333, 0.3381], ["N", 0.6667, 0.6667, 0.3381], ["N", 0.8333, 1.0, 0.3381], ["N", 0.6667, 0.1667, 0.3381], ["N", 0.8333, 0.5, 0.3381], ["N", 0.0, 0.8333, 0.3381], ["N", 1.0, 0.3333, 0.3381], ["H", 0.3333, 1.0, 0.3179], ["H", 0.1667, 0.1667, 0.3179], ["H", 0.3333, 0.5, 0.3179], ["H", 0.5, 0.8333, 0.3179], ["H", 0.6667, 0.6667, 0.3179], ["H", 0.6667, 0.1667, 0.3179], ["H", 0.8333, 0.5, 0.3179], ["H", 0.0, 0.8333, 0.3179], ["H", 1.0, 0.3333, 0.3179], ["Ga", 0.0055, 0.5021, 0.9999], ["Ga", 0.1659, 0.8333, 0.0005], ["Ga", 0.9994, 0.9986, 0.0007], ["Ga", 0.1639, 0.3311, 0.001], ["Ga", 0.3364, 0.6672, 0.999], ["Ga", 0.3313, 0.1669, 0.0008], ["Ga", 0.4966, 0.4945, 0.0017], ["Ga", 0.664, 0.83, 0.9989], ["Ga", 0.4984, 0.0063, 0.9957], ["Ga", 0.6733, 0.339, 0.9995], ["Ga", 0.8322, 0.6692, 0.0028], ["Ga", 0.8328, 0.1657, 0.0012], ["N", 0.1722, 0.6701, 0.0126], ["N", 0.3334, 0.0005, 0.0118], ["N", 0.1646, 0.1655, 0.0136], ["N", 0.3312, 0.4988, 0.0131], ["N", 0.5005, 0.8394, 0.0106], ["N", 0.5031, 0.3312, 0.0128], ["N", 0.6617, 0.6641, 0.0134], ["N", 0.8299, 0.9952, 0.0126], ["N", 0.6653, 0.1674, 0.0113], ["N", 0.8398, 0.5048, 0.013], ["N", 0.0018, 0.8354, 0.0139], ["N", 0.9983, 0.3332, 0.0134], ["Ga", 0.1678, 0.6672, 0.0513], ["Ga", 0.334, 0.9999, 0.0509], ["Ga", 0.1663, 0.1665, 0.0519], ["Ga", 0.3327, 0.5001, 0.0517], ["Ga", 0.5, 0.835, 0.0503], ["Ga", 0.5008, 0.333, 0.0516], ["Ga", 0.6657, 0.6668, 0.0519], ["Ga", 0.8326, 0.9988, 0.0514], ["Ga", 0.6655, 0.1661, 0.0507], ["Ga", 0.8346, 0.5003, 0.0516], ["Ga", 0.001, 0.8343, 0.0521], ["Ga", 0.9999, 0.3336, 0.0518], ["N", 0.0, 0.5, 0.0643], ["N", 0.1667, 0.8333, 0.0643], ["N", 0.0, 0.0, 0.0643], ["N", 0.1667, 0.3333, 0.0643], ["N", 0.3333, 0.6667, 0.0643], ["N", 0.3333, 0.1667, 0.0643], ["N", 0.5, 0.5, 0.0643], ["N", 0.6667, 0.8333, 0.0643], ["N", 0.5, 0.0, 0.0643], ["N", 0.6667, 0.3333, 0.0643], ["N", 0.8333, 0.6667, 0.0643], ["N", 0.8333, 0.1667, 0.0643], ["Ga", 0.0, 0.5, 0.1031], ["Ga", 0.1667, 0.8333, 0.1031], ["Ga", 0.0, 0.0, 0.1031], ["Ga", 0.1667, 0.3333, 0.1031], ["Ga", 0.3333, 0.6667, 0.1031], ["Ga", 0.3333, 0.1667, 0.1031], ["Ga", 0.5, 0.5, 0.1031], ["Ga", 0.6667, 0.8333, 0.1031], ["Ga", 0.5, 0.0, 0.1031], ["Ga", 0.6667, 0.3333, 0.1031], ["Ga", 0.8333, 0.6667, 0.1031], ["Ga", 0.8333, 0.1667, 0.1031], ["N", 0.1667, 0.6667, 0.1158], ["N", 0.3333, 1.0, 0.1158], ["N", 0.1667, 0.1667, 0.1158], ["N", 0.3333, 0.5, 0.1158], ["N", 0.5, 0.8333, 0.1158], ["N", 0.5, 0.3333, 0.1158], ["N", 0.6667, 0.6667, 0.1158], ["N", 0.8333, 1.0, 0.1158], ["N", 0.6667, 0.1667, 0.1158], ["N", 0.8333, 0.5, 0.1158], ["N", 0.0, 0.8333, 0.1158], ["N", 1.0, 0.3333, 0.1158], ["Ga", 0.1667, 0.6667, 0.1547], ["Ga", 0.3333, 1.0, 0.1547], ["Ga", 0.1667, 0.1667, 0.1547], ["Ga", 0.3333, 0.5, 0.1547], ["Ga", 0.5, 0.8333, 0.1547], ["Ga", 0.5, 0.3333, 0.1547], ["Ga", 0.6667, 0.6667, 0.1547], ["Ga", 0.8333, 1.0, 0.1547], ["Ga", 0.6667, 0.1667, 0.1547], ["Ga", 0.8333, 0.5, 0.1547], ["Ga", 0.0, 0.8333, 0.1547], ["Ga", 1.0, 0.3333, 0.1547], ["N", 0.0, 0.5, 0.1674], ["N", 0.1667, 0.8333, 0.1674], ["N", 0.0, 0.0, 0.1674], ["N", 0.1667, 0.3333, 0.1674], ["N", 0.3333, 0.6667, 0.1674], ["N", 0.3333, 0.1667, 0.1674], ["N", 0.5, 0.5, 0.1674], ["N", 0.6667, 0.8333, 0.1674], ["N", 0.5, 0.0, 0.1674], ["N", 0.6667, 0.3333, 0.1674], ["N", 0.8333, 0.6667, 0.1674], ["N", 0.8333, 0.1667, 0.1674], ["Ga", 0.0, 0.5, 0.2063], ["Ga", 0.1667, 0.8333, 0.2063], ["Ga", 0.0, 0.0, 0.2063], ["Ga", 0.1667, 0.3333, 0.2063], ["Ga", 0.3333, 0.6667, 0.2063], ["Ga", 0.3333, 0.1667, 0.2063], ["Ga", 0.5, 0.5, 0.2063], ["Ga", 0.6667, 0.8333, 0.2063], ["Ga", 0.5, 0.0, 0.2063], ["Ga", 0.6667, 0.3333, 0.2063], ["Ga", 0.8333, 0.6667, 0.2063], ["Ga", 0.8333, 0.1667, 0.2063], ["N", 0.1667, 0.6667, 0.219], ["N", 0.3333, 1.0, 0.219], ["N", 0.1667, 0.1667, 0.219], ["N", 0.3333, 0.5, 0.219], ["N", 0.5, 0.8333, 0.219], ["N", 0.5, 0.3333, 0.219], ["N", 0.6667, 0.6667, 0.219], ["N", 0.8333, 1.0, 0.219], ["N", 0.6667, 0.1667, 0.219], ["N", 0.8333, 0.5, 0.219], ["N", 0.0, 0.8333, 0.219], ["N", 1.0, 0.3333, 0.219], ["H", 0.3333, 1.0, 0.2392], ["H", 0.1667, 0.1667, 0.2392], ["H", 0.3333, 0.5, 0.2392], ["H", 0.5, 0.8333, 0.2392], ["H", 0.6667, 0.6667, 0.2392], ["H", 0.6667, 0.1667, 0.2392], ["H", 0.8333, 0.5, 0.2392], ["H", 0.0, 0.8333, 0.2392], ["H", 1.0, 0.3333, 0.2392], ["O", 0.2158, 0.6378, 0.913], ["O", 0.6671, 0.2303, 0.7867], ["O", 0.1387, 0.8273, 0.9638], ["O", 0.7215, 0.4891, 0.8895], ["Nb", 0.7221, 0.3344, 0.8682], ["O", 0.5165, 0.2781, 0.9293], ["Nb", 0.0941, 0.0832, 0.8338], ["Nb", 0.3972, 0.0955, 0.7268], ["O", 0.1307, 0.7968, 0.5952], ["O", 0.6579, 0.3496, 0.5911], ["O", 0.7428, 0.5996, 0.8134], ["Nb", 0.919, 0.3731, 0.6229], ["O", 0.3467, 0.4924, 0.6356], ["O", 0.3136, 0.1185, 0.6935], ["O", 0.4027, 0.3638, 0.8947], ["O", 0.5168, 0.2603, 0.7452], ["Nb", 0.4812, 0.7784, 0.8049], ["O", 0.0715, 0.1638, 0.8738], ["O", 0.5279, 0.6004, 0.8543], ["Nb", 0.0752, 0.7465, 0.6299], ["O", 0.9318, 0.0706, 0.824], ["Nb", 0.3603, 0.3076, 0.9372], ["O", 0.4832, 0.9206, 0.9096], ["O", 0.9958, 0.8903, 0.9131], ["O", 0.3393, 0.906, 0.8608], ["O", 0.8208, 0.2092, 0.8666], ["Nb", 0.5174, 0.638, 0.9415], ["O", 0.635, 0.7878, 0.9626], ["O", 0.8675, 0.983, 0.6377], ["O", 0.4464, 0.2918, 0.6393], ["Nb", 0.7341, 0.4367, 0.9292], ["O", 0.4838, 0.0355, 0.9594], ["O", 0.2957, 0.6097, 0.8311], ["O", 0.2806, 0.1289, 0.8609], ["Nb", 0.5629, 0.5113, 0.8219], ["O", 0.3994, 0.0592, 0.8121], ["O", 0.4998, 0.6145, 0.8009], ["O", 0.1379, 0.0013, 0.8067], ["O", 0.7234, 0.3838, 0.9644], ["La", 0.9293, 0.5599, 0.8037], ["O", 0.5267, 0.0534, 0.5934], ["O", 0.1474, 0.3145, 0.9644], ["O", 0.3274, 0.4684, 0.929], ["O", 0.5296, 0.6776, 0.9043], ["O", 0.6467, 0.8209, 0.5947], ["Nb", 0.4215, 0.0856, 0.8524], ["Nb", 0.9823, 0.7828, 0.9441], ["O", 0.6371, 0.688, 0.6365], ["Nb", 0.5595, 0.5147, 0.8852], ["O", 0.21, 0.292, 0.8272], ["Nb", 0.0013, 0.1339, 0.6194], ["Nb", 0.3088, 0.0996, 0.6564], ["O", 0.0644, 0.7464, 0.7726], ["O", 0.0153, 0.5595, 0.6402], ["O", 0.8528, 0.1556, 0.9651], ["O", 0.3448, 0.6685, 0.5925], ["Nb", 0.1552, 0.4266, 0.8325], ["O", 0.9179, 0.6072, 0.9288], ["Nb", 0.135, 0.0349, 0.8921], ["La", 0.7412, 0.1015, 0.8167], ["O", 0.1743, 0.179, 0.9215], ["Nb", 0.4638, 0.687, 0.621], ["O", 0.5703, 0.3978, 0.8524], ["Nb", 0.969, 0.2418, 0.8881], ["Nb", 0.4585, 0.0561, 0.9224], ["O", 0.6292, 0.9154, 0.7874], ["Nb", 0.7892, 0.8006, 0.6166], ["O", 0.8364, 0.7137, 0.9673], ["O", 0.3714, 0.1863, 0.5944], ["O", 0.2756, 0.0064, 0.9113], ["O", 0.9718, 0.9895, 0.5931], ["O", 0.1031, 0.4159, 0.8681], ["O", 0.1912, 0.902, 0.6516], ["O", 0.3176, 0.1861, 0.9651], ["O", 0.5459, 0.8748, 0.8368], ["O", 0.968, 0.4674, 0.5911], ["O", 0.6291, 0.5533, 0.9255], ["Nb", 0.2018, 0.8634, 0.7946], ["O", 0.0571, 0.5193, 0.9648], ["O", 0.4562, 0.0801, 0.6466], ["O", 0.4938, 0.0219, 0.7178], ["O", 0.4829, 0.3466, 0.7988], ["O", 0.778, 0.3229, 0.9087], ["O", 0.4786, 0.4733, 0.9651], ["O", 0.8912, 0.0852, 0.9132], ["O", 0.1742, 0.2915, 0.5938], ["Nb", 0.4925, 0.1986, 0.7831], ["O", 0.8586, 0.4577, 0.8477], ["O", 0.0144, 0.2924, 0.6394], ["O", 0.8075, 0.6901, 0.5909], ["O", 0.3358, 0.7978, 0.7898], ["O", 0.3269, 0.0265, 0.7625], ["O", 0.9236, 0.7613, 0.6368], ["O", 0.9978, 0.0025, 0.9634], ["O", 0.471, 0.4785, 0.5919], ["O", 0.5282, 0.1578, 0.8857], ["O", 0.1146, 0.7468, 0.8226], ["La", 0.3877, 0.7331, 0.8754], ["O", 0.0403, 0.3416, 0.9213], ["O", 0.0088, 0.392, 0.8104], ["Nb", 0.3433, 0.3502, 0.6159], ["Nb", 0.9908, 0.1525, 0.9455], ["O", 0.18, 0.1577, 0.6367], ["O", 0.3533, 0.6456, 0.9624], ["O", 0.884, 0.1901, 0.5964], ["O", 0.4356, 0.7906, 0.6421], ["Nb", 0.1793, 0.5169, 0.9394], ["Nb", 0.5466, 0.2008, 0.6133], ["O", 0.7342, 0.2784, 0.6331], ["O", 0.6199, 0.1986, 0.8399], ["O", 0.0357, 0.9357, 0.8613]]}, "definitions": "The barrier for holes is the channel's valence edge less the insulator's, and that for electrons is the insulator's conduction edge less the channel's. By our own rule, the glass's valence edge passes over one filled level for every 20 anions, which in oxides usually puts it 0.2 to 0.7 eV under the highest, and with nitrogen can put it further. Its conduction edge passes over up to as many empty levels that are spread over fewer than ten atoms.", "run_times": ["r²SCAN and HSE06 on the channel's crystal (4 atoms): 11 s on 16 vCPUs (Intel Xeon).", "melt, quench and vibrations of the glass with PET-MAD, 6 runs (102 atoms): 761 to 2,335 s each on 4 vCPUs (AMD EPYC, Intel Xeon).", "r²SCAN relaxation of the glass in the DFT code, 6 runs (102 atoms): 216 to 1,239 s each on 16 vCPUs (AMD EPYC, Intel Xeon).", "levels of the glass in the DFT code, once with HSE06 and twice with dielectric-dependent PBE0, 6 runs (102 atoms): 311 to 1,180 s each on 16 vCPUs (AMD EPYC, Intel Xeon).", "melt and quench of the insulator on the channel with PET-MAD, 10 runs (279 atoms): 1,283 to 3,893 s each on 16 vCPUs (AMD EPYC).", "r²SCAN relaxation of the stack in the DFT code, 10 runs (369 atoms): 440 to 789 s each on 16 vCPUs (AMD EPYC, Intel Xeon)."]}